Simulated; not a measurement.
{"formula": "Ag3InAl", "space_group": "P2_1/c", "property": "electric field gradients and quadrupole couplings", "method": {"name": "r²SCAN", "program": "dft", "known_error": "In our tests on 74 crystals, 83 quadrupole couplings of various elements lay typically 10% from the measured ones, and within 25% four times in five, though small ones can be far off."}, "notes": ["The gradients are for atoms at rest. Vzz is the tensor's principal value of largest size. A coupling is the size of eQVzz/h, for the isotope's tabulated quadrupole moment Q (Stone, IAEA, INDC(NDS)-0833, 2021). A site's number counts its element's sites in the structure's order.", "Spin–orbit coupling is left out, which can move the gradients at and beside In. In our tests it moved some heavy elements' by next to nothing, and Bi's in Bi₂Se₃ by over half."], "caution": "Some of these results are doubtful; see the notes after them.", "structure": {"cell": {"a": 7.269, "b": 5.8, "c": 9.773, "beta": 119.25}, "sites": [["Ag", "4e", 0.0057, 0.126, 0.2513], ["Ag", "4e", 0.2142, 0.1281, 0.0597], ["Ag", "4e", 0.4024, 0.6281, 0.8536], ["In", "4e", 0.2082, 0.6353, 0.0559], ["Al", "4e", 0.3846, 0.1236, 0.8574]], "relaxed_in": "r²SCAN", "starting_structure": "a calculated one from the Alexandria database"}, "values": {"sites": {"Ag1": {"Vzz_1e21_V_per_m2": 2.11, "asymmetry": 0.71}, "Ag2": {"Vzz_1e21_V_per_m2": 1.45, "asymmetry": 0.97}, "Ag3": {"Vzz_1e21_V_per_m2": -2.0, "asymmetry": 0.86}, "In": {"Vzz_1e21_V_per_m2": 1.78, "asymmetry": 0.85, "isotope": "115In", "quadrupole_coupling_size_MHz": 33.2, "highest_NQR_line_MHz": 5.2}, "Al": {"Vzz_1e21_V_per_m2": -0.5, "asymmetry": 0.73, "Vzz_axis": "at 78° to its shortest bond (to Ag)", "isotope": "27Al", "quadrupole_coupling_size_MHz": 1.79, "highest_NQR_line_MHz": 0.494}}}, "ground_state": {"method": "r²SCAN", "program": "dft", "energy_above_hull_meV_per_atom": 72, "magnetic_order": "none"}, "notes_on_the_results": {"notes": ["At Al, a coarser mesh of k-points changes the gradient by 11%.", "By Löwdin's projections, Al's p orbital along the axis of Vzz holds 0.87 electrons, and the two across it 0.84 each on average. These counts move charge from anions to cations, so they compare only between sites with like neighbours, and to about 0.03 electron. In our tests an imbalance of under 0.2 electron followed the gradient poorly.", "At Ag1, Ag2, Ag3 and In, a coarser mesh of k-points may change the gradient by up to a quarter, or by 0.04 × 10²¹ V/m² where it is small.", "Where the asymmetry is near 1, Vzz's sign and axis say little."]}, "run_times": {"this_property": ["r²SCAN single point with electric field gradients, 2 runs (20 atoms): 34 s (240 k-points) and 69 s (540 k-points) on 16 vCPUs (Intel Xeon).", "r²SCAN single point (20 atoms, 240 k-points): 48 s on 16 vCPUs (Intel Xeon).", "Together these used 40 vCPU-minutes."]}}